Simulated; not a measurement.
{"formula": "LiCaVO4", "space_group": "Cmcm", "property": "refractive index and optical absorption", "method": {"name": "r²SCAN by independent particles, moved to HSE06's gap, without excitons, local fields, phonons or spin–orbit coupling", "program": "dft", "known_error": "In our tests on 54 crystals with direct gaps over 1.2 eV, it missed the refractive index measured below the gap by 3% on average, while Abbe numbers were about a quarter too high, and absorption near the edge was often only half the measured."}, "notes": ["The onsets share the error of HSE06's gap. In our tests on 35 oxides of early transition metals to which it gave over 4 eV, HSE06's gap was always wider than the measured one, mostly an edge of absorption, by 1.0 eV on average.", "Coordinates of k are in the reciprocal axes of the conventional cell.", "The remaining notes are on the crystal's structure and ground state.", "In a chromate or an alkali metal's vanadate, the gap in r²SCAN can be too wide, as four were by 15 to 23% in our tests."], "values": {"refractive_index_at_long_wavelengths": 1.88, "electronic_permittivity": 3.55, "refractive_index_at_589_nm": 1.93, "refractive_index_at_589_nm_by_polarisation": {"along a": 1.88, "along b": 1.94, "along c": 1.96}, "birefringence_at_long_wavelengths": 0.067, "birefringence_at_589_nm": 0.072, "abbe_number": 31, "onset_of_direct_absorption_at_1_per_μm_eV": 5.33, "onset_above_band_gap_eV": 0.09, "onset_of_direct_absorption_at_10_per_μm_eV": 5.66, "direct_absorption_at_589_nm_per_μm": 0, "efficiency_of_an_ideal_solar_cell_0.5_μm_thick_by_direct_absorption_percent": 0.0}, "structure": {"cell": {"a": 5.996, "b": 9.018, "c": 6.597}, "sites": [["Li", "4c", 0, 0.3443, 0.25], ["Ca", "4a", 0, 0, 0], ["V", "4c", 0, 0.638, 0.25], ["O", "8f", 0, 0.2584, 0.536], ["O", "8g", 0.2268, 0.5182, 0.25]], "relaxed_in": "r²SCAN", "starting_structure": "a calculated one, made by putting other elements into a structure from the Materials Project or the Crystallography Open Database and relaxing it with the learned potential PET-OMat"}, "ground_state": {"method": "r²SCAN", "program": "dft", "energy_above_hull_meV_per_atom": 19, "magnetic_order": "none"}, "notes_on_the_results": {"notes": ["Every transition is moved up by 1.27 eV, which makes the least direct gap 5.31 eV, as in HSE06. The band gap in HSE06 is 5.24 eV, and without phonons nothing is absorbed between the two.", "The transition across r²SCAN's least direct gap, at a point near k = (0, 0, 0.25), is forbidden or nearly so: its Kane energy 2|p|²/m is under 0.01 eV. The first transition at that point whose mean Kane energy is 1 eV or more lies 0.71 eV higher.", "Some polarisation reaches 1 per μm at 5.31 eV, and at 5.62 eV all of them do, a spread of 0.31 eV. By axis, it is first reached at 5.31 eV along a, 5.62 eV along b and 5.55 eV along c.", "Up to 12 eV, the mean ε₂, smoothed by 0.1 eV, has peaks of 5.4 at 5.9 eV and 6.1 at 9.0 eV.", "The remaining notes are on the crystal's structure and ground state.", "The crystal lies 19 meV per atom above another structure of this formula, one from our own calculations in space group P2_1/c."]}, "run_times": {"this_property": ["HSE06 single point with band energies (14 atoms, 36 k-points, bands at 4 k-points): 8 s on 16 vCPUs (AMD EPYC).", "r²SCAN single point with independent-particle optics (14 atoms, 90 k-points, 110 bands, k·p interpolation between the k-points): 61 s on 4 vCPUs (AMD EPYC).", "r²SCAN single point with independent-particle optics (14 atoms, 90 k-points, 1 k-point for the optics, 44 empty bands): 16 s on 4 vCPUs (AMD EPYC).", "Together these used 7.3 vCPU-minutes."]}}